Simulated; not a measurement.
{"formula": "FeOTe", "space_group": "Pmma", "property": "plasma frequency and Fermi velocity", "method": {"name": "r²SCAN+rVV10", "program": "The DFT code and BoltzTraP2 26.3.1", "known_error": "In our tests on 28 metals, its plasma frequencies missed the measured ones by 13% in the median and were mostly too high, most of all in the magnets Fe and FeSn, at 1.7 and 2.6 times the measured."}, "notes": ["BoltzTraP2 interpolated the bands from 16902 irreducible k-points. The sums over the Fermi surface are at 300 K, without spin–orbit coupling. The plasma frequency is Drude's, unscreened. All electrons are taken to have one mean free path λ, which isn't calculated. Correlations that make electrons heavier are left out.", "These are the figures of the magnetic order that is given, and can change much with that order.", "The remaining notes are on the crystal's structure and ground state.", "Without a U, r²SCAN+rVV10 can turn an insulating oxide or halide with moments into a metal.", "r²SCAN+rVV10 can give a metal moments that are too large, or that the real one lacks, and can choose the wrong order."], "caution": "The crystal's structure or ground state is in some doubt; see the notes after the results.", "structure": {"cell": {"a": 4.43, "b": 5.801, "c": 3.903}, "sites": [["Fe", "2e", 0.25, 0, 0.2468], ["O", "2e", 0.25, 0, 0.7473], ["Te", "2f", 0.25, 0.5, 0.2502]], "relaxed_in": "r²SCAN+rVV10", "starting_structure": "a calculated one from the Alexandria database"}, "values": {"plasma_frequency_eV": 4.53, "rms_fermi_velocity_1e5_m_per_s": 4.62, "resistivity_times_mean_free_path_1e-16_ohm_m2": 15.1, "lowest_plasma_frequency_eV": 0.76, "highest_plasma_frequency_eV": 6.35, "resistivity_times_mean_free_path_along_best_axis_1e-16_ohm_m2": 7.11, "resistivity_times_mean_free_path_along_worst_axis_1e-16_ohm_m2": 337}, "ground_state": {"method": "r²SCAN+rVV10", "program": "dft", "energy_above_hull_meV_per_atom": 216, "magnetic_order": "antiferromagnetic"}, "notes_on_the_results": {"notes": ["The plasma frequency is 6.35 eV along a, 4.54 along c and 0.76 along b, with a root mean square of 4.53. On their own k-mesh, these sums have 0.61 states per eV and atom at the Fermi level.", "The resistivity times λ is 7.11 × 10⁻¹⁶ Ω m² along a, 18.2 along c and 337 along b, with a harmonic mean of 15.1.", "The remaining notes are on the crystal's structure and ground state.", "The crystal's structure is within 0.1 Å of space group Cmmm.", "The crystal's relaxation began in space group P4/mmm with 3 atoms in the primitive cell, and didn't keep that symmetry.", "Another structure of this formula, one from Alexandria in space group Pm, lies 72 meV per atom below the crystal.", "Against the structure on which the magnetic orders were first compared, the lowest one's relaxation strains the crystal by up to 6.8%."]}, "run_times": {"this_property": ["r²SCAN+rVV10 single point with band energies, 52 runs (12 atoms, 1,024 k-points, spin-polarised): from 35 s (bands at 72 k-points) to 96 s (bands at 704 k-points) on 16 vCPUs (AMD EPYC), summing to 53 min.", "BoltzTraP2, band interpolation and Boltzmann transport, 5 runs (12 atoms, 8 bands): from 12 s (72 irreducible k-points) to 94 s (3,091 irreducible k-points) on 4 vCPUs (AMD EPYC), summing to 3.0 min.", "BoltzTraP2, band interpolation and Boltzmann transport, 2 runs (12 atoms, 8 bands): 5.9 min (8,313 irreducible k-points) and 24 min (16,902 irreducible k-points) on 32 vCPUs (AMD EPYC).", "Together these used 30 vCPU-hours."]}}